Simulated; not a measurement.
{"formula": "EuYbH2Br2", "space_group": "P4mm", "property": "orbital make-up of the electronic states", "method": {"name": "r²SCAN, with Löwdin's projections of the states", "program": "our DFT code", "known_error": "In our tests on 61 crystals, our DFT code and VASP agreed within 0.05 eV on a centre and 1 point on a share nine times in ten, but another choice of orbitals often changes a share by 10 to 60% of itself, and typically moves a centre by 0.1 eV, or by 0.3 for an early metal's d and 0.7 for a metal's p."}, "notes": ["Our DFT code projects the states on free atoms' orbitals, made orthogonal by Löwdin's method, and our own script averages over energy, so counts and shares are approximate.", "A shell's centre is the mean energy of the middle 80% of its filled states, over all its element's atoms, and its marks are the means around their 10% and 90% points. Its count includes its share of the bonds, so a formally empty shell has one too.", "The shares of the highest filled and the lowest empty state are means over any states that are degenerate with them. Those within 0.3 eV can differ, since a flatter band nearby can outweigh that state.", "The rest of the states lies in shells that aren't named, such as most elements' outer s, or in no orbital, as between the atoms. At the lowest empty state it is so large that the named shells are a poor description. Most metals' empty p shells aren't projected on, so their neighbours' counts and shares take in part of that weight.", "The d shells of Eu and Yb are wide enough to take in part of the neighbours' states, so their weight in the filled states can be too high.", "The remaining notes are on the crystal's structure and ground state.", "r²SCAN can make the volume of a compound of divalent Eu 5% too small. r²SCAN binds trivalent Yb too weakly, by about 0.6 eV for each Yb atom beyond its usual error, and divalent YbCl₂ by 0.4, in our tests against measurement.", "r²SCAN puts europium's and ytterbium's filled 4f states too high, so the real gap may be much wider than r²SCAN's.", "With spin–orbit coupling a gap in r²SCAN is usually too narrow, so it needn't be nearer the real one than the gap without.", "r²SCAN can choose the wrong magnetic order, or give one to a crystal that really has none."], "caution": "The crystal's structure or ground state is in some doubt; see the notes after the results.", "structure": {"cell": {"a": 3.937, "c": 7.821}, "sites": [["Eu", "1a", 0, 0, 0], ["Yb", "1b", 0.5, 0.5, 0.3386], ["H", "2c", 0.5, 0, 0.1783], ["Br", "1a", 0, 0, 0.5], ["Br", "1b", 0.5, 0.5, 0.83]], "relaxed_in": "r²SCAN", "starting_structure": "a calculated one from the Open Quantum Materials Database"}, "values": {"filled_shells": {"Eu 5d": {"electrons_per_atom": 1.2, "centre_eV": -5.14, "lower_mark_eV": -6.6, "upper_mark_eV": -3.0}, "Eu 4f": {"electrons_per_atom": 6.9, "centre_eV": -0.52, "lower_mark_eV": -0.6, "upper_mark_eV": -0.5}, "Yb 5d": {"electrons_per_atom": 1.2, "centre_eV": -5.19, "lower_mark_eV": -6.8, "upper_mark_eV": -3.4}, "Yb 4f": {"electrons_per_atom": 13.9, "centre_eV": -0.07, "lower_mark_eV": -0.1, "upper_mark_eV": 0.0}, "H 1s": {"electrons_per_atom": 1.2, "centre_eV": -4.81, "lower_mark_eV": -6.7, "upper_mark_eV": -4.2}, "Br 4p": {"electrons_per_atom": 5.3, "centre_eV": -5.48, "lower_mark_eV": -6.7, "upper_mark_eV": -4.4}}, "shares_within_0.3_eV_of_the_valence_band_top_percent": {"Yb 4f": 99}, "shares_within_0.3_eV_of_the_conduction_band_bottom_percent": {"Eu 5d": 36, "Yb 5d": 33, "Eu 4f": 7, "Br 4p": 3, "Yb 4f": 1, "H 1s": 1, "the rest": 20}, "shares_of_the_highest_filled_state_percent": {"Yb 4f": 99, "Br 4p": 1, "Eu 4f": 1}, "shares_of_the_lowest_empty_state_percent": {"Yb 5d": 31, "Eu 5d": 23, "Br 4p": 3, "Eu 4f": 2, "the rest": 41}, "other_spins_edge_below_the_valence_band_top_eV": 0.02, "other_spins_edge_above_the_conduction_band_bottom_eV": 0.08, "top_and_bottom_have_opposite_spins": true}, "ground_state": {"method": "r²SCAN", "program": "our DFT code", "energy_above_hull_meV_per_atom": 17, "magnetic_order": "ferromagnetic", "kind_of_order_is_decided_in_this_method": false}, "notes_on_the_results": {"notes": ["Energies are from the valence-band top, and states are counted down to −12 eV, or −17 for Eu 5d, Yb 5d and Br 4p. A shell may have gaps between its marks, so its centre is a mean and needn't be a level. Weight in a distant band can pull a mark far out, and the centre too.", "These states are calculated without spin–orbit coupling, which would split Br 4p, Eu 4f and Yb 4f, and could mix or swap the make-up of the band edges.", "The remaining notes are on the crystal's structure and ground state.", "The magnetic order is undecided, since the lowest states are too close to rank with confidence."]}, "run_times": {"this_property": ["Our DFT code, r²SCAN single point with density of states (6 atoms, 256 k-points, 1,372-point k-mesh for the density of states, spin-polarised): 38 s on 16 vCPUs (Intel Xeon)."]}}